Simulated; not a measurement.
{"formula": "TlRu2O8", "space_group": "C2/m", "property": "relaxed structure and formation energy", "method": {"name": "r²SCAN", "program": "our DFT code", "known_error": "On oxides and halides in our tests, it missed measured formation enthalpies by 0.07 eV per atom and volumes by 1% on average. Its competing phases and elements may have used any of our builds. Put on one zero, their energies agreed within 0.13 meV per atom in nine of ten, but about one magnetic run in fifty ended in another state."}, "notes": ["A learned potential took the relaxation's first steps, and DFT finished it. No distortion of lower symmetry was looked for, except any that an order of spins or orbitals brings, so the crystal may be unstable against one.", "The values with spin–orbit coupling rest on a further run, with no atom moved and the spins started along c. All the others leave it out. In our tests on six compounds, our DFT code and VASP differed by 0.01 eV per atom on average in the coupling's effect on the formation energy.", "The hull is built from a list of measured and predicted phases of these elements, in the same method. Most of those were relaxed by a learned potential and then loosely by DFT, which in a few left the potential's cell as it was.", "In our tests the cohesive energies of 22 transition metals missed by 0.4 eV per atom on average, and a compound carries its elements' errors in proportion.", "Without spin–orbit coupling, which lowers free atoms of Tl, Pb, Bi and Po, the cohesive energy is too high.", "The states at the Fermi level are averaged over about 0.1 eV.", "A label such as O1 counts that element's sites, in the structure's order.", "The formation energy is relative to hcp Tl, hcp Ru and O₂ molecules.", "Our list of phases has no other structure of this formula, so none was compared.", "Without a U, r²SCAN can turn an insulating oxide or halide with moments into a metal.", "r²SCAN can give a metal moments that are too large, or that the real one lacks, and can choose the wrong order."], "values": {"formation_energy_eV_per_atom": -0.761, "energy_above_hull_meV_per_atom": 92, "cohesive_energy_eV_per_atom": 4.16, "band_gap_eV": 0.0, "states_at_fermi_level_per_eV_per_atom": 0.6, "unenhanced_sommerfeld_coefficient_mJ_per_K2_per_mol_of_atoms": 1.41, "density_g_per_cm3": 4.74, "volume_Å3_per_atom": 17.02, "magnetic_order": "ferromagnetic", "kind_of_order_is_decided_in_this_method": true, "net_moment_μB_per_formula_unit": 1.0, "formation_energy_with_spin_orbit_eV_per_atom": -0.744, "band_gap_with_spin_orbit_eV": 0.0, "states_at_fermi_level_with_spin_orbit_per_eV_per_atom": 0.6, "dimensions_of_bonding": 3, "is_polar": false, "nearest_neighbours_Å": {"Ru–O": 1.7, "Tl–O": 2.84}, "neighbours": {"Tl": "10 O (2 at 2.84, 4 at 2.88 and 4 at 3.10 Å)", "Ru": "4 O (3 at 1.70 and 1 at 1.71 Å) [RuO₄ tetrahedron, angles 104 to 111°]", "O1": "1 Ru at 1.71 Å and 1 Tl at 2.84 Å (Ru–O–Tl 163°)", "O2": "1 Ru at 1.70 Å and 2 Tl at 3.10 Å", "O3": "1 Ru at 1.70 Å and 1 Tl at 2.88 Å (Ru–O–Tl 100°)"}, "shortest_distances_of_other_pairs_Å": {"Tl–Ru": 3.59}, "lowest_mixture_of_other_formulas": [{"formula": "Tl2Ru2O7", "space_group": "Fd-3m", "share_of_atoms": 0.5, "formation_energy_eV_per_atom": -1.04, "structure_is_from": "the Materials Project"}, {"formula": "Ru2O5", "space_group": "C2/c", "share_of_atoms": 0.318, "formation_energy_eV_per_atom": -1.031, "structure_is_from": "Alexandria"}, {"formula": "O2", "space_group": "C2/m", "share_of_atoms": 0.182, "formation_energy_eV_per_atom": -0.028, "structure_is_from": "the Materials Project"}], "energy_above_that_mixture_meV_per_atom": 92}, "structure": {"cell": {"a": 10.647, "b": 5.481, "c": 6.874, "beta": 110.98}, "sites": [["Tl", "2a", 0, 0, 0], ["Ru", "4i", 0.213, 0, 0.6971], ["O", "4i", 0.1619, 0, 0.4307], ["O", "4i", 0.3839, 0, 0.8069], ["O", "8j", 0.1489, 0.2456, 0.782]], "relaxed_in": "r²SCAN", "before_relaxation": {"source": "a calculated one from the Alexandria database", "space_group": "C2/m", "cell": {"a": 11.342, "b": 5.752, "c": 6.964, "beta": 110.78}, "sites": [["Tl", "2a", 0, 0, 0], ["Ru", "4i", 0.2067, 0, 0.6977], ["O", "4i", 0.1578, 0, 0.431], ["O", "4i", 0.3695, 0, 0.8068], ["O", "8j", 0.1454, 0.2387, 0.7828]]}}, "notes_on_the_results": {"notes": ["Through its 10 O, Tl shares edges with 2 Tl and 2 Ru, and corners with 6 Ru. Through its 4 O, Ru shares an edge with 1 Tl, and corners with 3 Tl.", "Its Fermi level lies about 0.3 eV above a gap of about 1.8 eV, with 1 electron between them for every 11 atoms."]}, "run_times": {"relaxation_and_ground_state": ["The learned potential PET-MAD, first guess at the structure, which DFT may not use (11 atoms): 16 s on 4 vCPUs (AMD EPYC).", "Our DFT code, r²SCAN single point, 7 runs (11 atoms): from 9 s (120 k-points, light settings) to 57 s (120 k-points, spin-polarised, light settings) on 4 vCPUs (Intel Xeon), summing to 3.1 min.", "Our DFT code, r²SCAN single point, 12 runs (spin-polarised, light settings): from 4 s (22 atoms, 60 k-points) to 37 s (44 atoms, 36 k-points) on 16 vCPUs, summing to 2.6 min.", "Our DFT code, r²SCAN relaxation, 4 runs (spin-polarised): from 21 s (11 atoms, 525 k-points, 2 steps) to 1.9 min (22 atoms, 270 k-points, 7 steps) on 16 vCPUs (Intel Xeon), summing to 3.2 min.", "Our DFT code, r²SCAN single point with band energies, 2 runs (11 atoms, 540 k-points, spin-polarised): 10 s (bands at 53 k-points) and 37 s (bands at 320 k-points) on 16 vCPUs.", "Our DFT code, r²SCAN single point with density of states (11 atoms, 135 k-points, 1,080-point k-mesh for the density of states, spin-polarised): 22 s on 16 vCPUs (Intel Xeon).", "Our DFT code, r²SCAN+SOC single point with density of states (11 atoms, 135 k-points, 1,080-point k-mesh for the density of states): 88 s on 16 vCPUs (Intel Xeon).", "Together these used 2.5 vCPU-hours."]}}